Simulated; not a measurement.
{"formula": "BaFeSi4O10", "space_group": "P4/ncc", "property": "electric field gradients and quadrupole couplings", "method": {"name": "r²SCAN+U (U = 2.5 eV on Fe)", "program": "dft", "known_error": "In our tests on 74 crystals, none a known magnet or with a U, 83 quadrupole couplings lay typically 10% from the measured ones, but small ones can be far off, and in four salts with nearly degenerate d orbitals Fe's Mössbauer splittings were mostly 1.6 to 3 times too large."}, "notes": ["The gradients are for atoms at rest. Vzz is the tensor's principal value of largest size. A coupling is the size of eQVzz/h, for the isotope's tabulated quadrupole moment Q (Stone, IAEA, INDC(NDS)-0833, 2021). A site's number counts its element's sites in the structure's order.", "The gradients are those of the magnetic state, whose order, uneven filling of the orbitals or slight distortion can give a site a gradient or an asymmetry that the structure's symmetry forbids. Where it makes a site's atoms differ, the largest is given. An NQR line leaves out the hyperfine field of that order, which would split it.", "The remaining notes are on the crystal's structure and ground state.", "In our tests on oxides, the gap in r²SCAN with a U missed measured ones by 0.5 eV on average, and was about as often too wide as too narrow.", "r²SCAN+U can choose the wrong magnetic order, or give one to a crystal that really has none."], "caution": "The crystal's structure or ground state is in some doubt; see the notes after the results.", "structure": {"origin_choice": 2, "cell": {"a": 7.553, "c": 16.181}, "sites": [["Ba", "4b", 0.75, 0.25, 0], ["Fe", "4c", 0.25, 0.25, 0.0926], ["Si", "16g", 0.0174, 0.0666, 0.3456], ["O", "8f", 0.529, 0.471, 0.25], ["O", "16g", 0.0035, 0.2204, 0.863], ["O", "16g", 0.0236, 0.1134, 0.0902]], "relaxed_in": "r²SCAN+U (U = 2.5 eV on Fe)", "starting_structure": "a measured one from the Crystallography Open Database"}, "values": {"sites": {"Ba": {"Vzz_1e21_V_per_m2": -1.73, "asymmetry": 0.0, "isotope": "137Ba", "quadrupole_coupling_size_MHz": 9.9, "highest_NQR_line_MHz": 4.95}, "Fe": {"Vzz_1e21_V_per_m2": 1.02, "asymmetry": 0.0}, "Si": {"Vzz_1e21_V_per_m2": -3.01, "asymmetry": 0.23}, "O1": {"Vzz_1e21_V_per_m2": 9.75, "asymmetry": 0.06, "Vzz_axis": "towards a neighbouring Si", "isotope": "17O", "quadrupole_coupling_size_MHz": 6.04, "highest_NQR_line_MHz": 1.81}, "O2": {"Vzz_1e21_V_per_m2": 8.67, "asymmetry": 0.25, "Vzz_axis": "at right angles to c", "isotope": "17O", "quadrupole_coupling_size_MHz": 5.37, "highest_NQR_line_MHz": 1.59}, "O3": {"Vzz_1e21_V_per_m2": 5.18, "asymmetry": 0.51, "Vzz_axis": "towards a neighbouring Si", "isotope": "17O", "quadrupole_coupling_size_MHz": 3.21, "highest_NQR_line_MHz": 0.919}}}, "ground_state": {"method": "r²SCAN+U", "program": "dft", "energy_above_hull_meV_per_atom": 0, "magnetic_order": "ferromagnetic", "kind_of_order_is_decided_in_this_method": false}, "notes_on_the_results": {"notes": ["By Löwdin's projections, O1's p orbital along the axis of Vzz holds 1.59 electrons, and the two across it 1.82 each on average; O2's p orbital along the axis of Vzz holds 1.60 electrons, and the two across it 1.81 each on average; O3's p orbital along the axis of Vzz holds 1.66 electrons, and the two across it 1.77 each on average. These counts move charge from anions to cations, so they compare only between sites with like neighbours, and to about 0.03 electron. In our tests such counts followed large changes of a gradient, but not always those of about 10%.", "The remaining notes are on the crystal's structure and ground state.", "The magnetic order is undecided, since the lowest states are too close to rank with confidence.", "The gap depends on the order: in r²SCAN+U and on the same k-points, another state, with opposed spins and no net moment, has a gap that is 0.17 eV wider.", "The electrons with a U may settle in several states, and this is the lowest that a search found in this cell."]}, "run_times": {"this_property": ["r²SCAN+U single point with electric field gradients (64 atoms, 75 k-points, spin-polarised): 73 s on 16 vCPUs (AMD EPYC).", "r²SCAN+U single point (64 atoms, 75 k-points, spin-polarised): 1.9 min on 16 vCPUs (AMD EPYC).", "Together these used 50 vCPU-minutes."]}}